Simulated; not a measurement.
{"subject": "A step of wet etching: the Si–N bond of Si(NH₂)F₂–NH₂, attacked in water by HF, with 3 further water molecules", "context": "The cluster is a free molecule that stands for one site of silicon nitride, with no lattice to hold it. The etchant is met in dilute HF. Clusters and etchants are crossed systematically, so this needn't be a workable etch, and one step's rate isn't a film's etch rate.", "cluster_smiles": "N[Si:1](F)(F)[NH2:2]", "etchant_smiles": "[FH:3]", "numbered_atoms": "1 is the centre, 2 leaves it, and 3 or an atom like it attacks. Protons on N, O, S and halogens are free to move, so the names are of the starting forms.", "total_charge": 0, "method": {"search": "A learned potential (OrbMol-v2), with a correction for the solvent that we fitted to DFT, searched at random for the complexes, intermediates and saddles, with protons passing directly or by way of the other molecules. It kept only paths on which the named etchant breaks the named bond, though a water may bind the centre too, and which leave the cluster's other bonds whole. So an attack by another of the molecules, on another bond or on a capping group may be faster. Most of that search ran on a quicker network that we taught to copy the potential, which then refined the lowest. All structures are closed shells, so no path by way of radicals, or of the solid's own electrons and holes, was searched.", "structures_and_vibrations": "B3LYP-D4 in PySCF, in a C-PCM continuum of water with SMD's radii (but at least 2 Å for metals), then converged the lowest candidates, followed each saddle downhill to both its ends by relaxations in short steps, and gave the vibrations, by differences of its forces. Its basis is def2-SVP on H to F, and def2-TZVP on heavier atoms without the main groups' f functions, with diffuse functions on N, chalcogens and halogens. Every structure, vibration and energy here is from DFT or beyond. ", "energies": "Final energies are single points by PySCF, in the def2-TZVPD basis with density fitting, in SMD's continuum of water at 25 °C, with SMD18's radii for Br and I and at least 2 Å for each metal. Elements past Kr have def2's scalar-relativistic core potentials, and there is no other relativity, no spin–orbit coupling and no counterpoise correction. The second continuum is C-PCM, with 1.2 times the van der Waals radii (1.32 Å for H, and at least 2.4 Å for metals) and no surface tensions. The values in a vacuum are on the same structures. There most ions with two or more negative charges don't bind their last electrons, which only the basis holds in. CCSD(T) is a composite estimate of its basis limit in a vacuum, with ωB97M-V's solvation energy added: Hartree–Fock in quadruple zeta, MP2's correlation extrapolated from triple and quadruple zeta (both by PySCF), and Psi4's DLPNO-CCSD(T) less its local MP2 in triple zeta, with its normal cut-offs, but for a tight one on pairs and looser ones on triples. The bases are jun-cc-pV(n+d)Z for H, B to F and Al to Cl, cc-pwCVnZ for the d block, and aug-cc-pwCVnZ less its highest diffuse shell for the heavier p block, with core potentials from Cu on. The d block's outer cores and the heavier p block's d shells are correlated, and other cores are frozen. On 14 small reactions of ours, the local approximation was 0.014 eV (0.6% of their mean size) from canonical CCSD(T) on average, and at most 0.04 eV (3%), and bound every complex a little too weakly.", "charges_and_bond_orders": "Charges, Wiberg's bond orders (both in intrinsic atomic orbitals) and frontier levels are ωB97M-V's in SMD. Atoms are numbered by their lines in that point's own structure, and angles are in degrees.", "free_energies": "A free energy adds to each method's energy the zero-point and thermal terms of a rigid rotor and harmonic oscillator, with Grimme's free-rotor entropy for soft modes, at 1 mol/L. Each state is the lowest arrangement that was found for it, with no symmetry number or entropy of conformers, so values are for one bond. Changes of conformer and of hydrogen bonds, the moves of protons away from an intermediate's centre or within the reactants' and products' complexes, and a metal's uptake of water are all taken to be fast.", "barriers_and_rates": "The barrier is the largest rise in free energy along the path, from the separate reactants, their complex, or any intermediate that is reached before that rise's top. B3LYP-D4, with estimated thermal terms, judges which minima off the path are so reached. But where such a minimum seemed deep enough to raise the barrier, and its way in lay within about 30 kJ/mol of that top, ωB97M-V at 25 °C settles it for all methods. Every method's barrier is along the path that is lowest by ωB97M-V, which needn't be its own lowest. Rates are Eyring's, with no tunnelling or recrossing. The continuum is that of pure water at 25 °C at every temperature, which is a rough stand-in for a hot or concentrated bath, and its own entropy is counted in the energy. Bringing molecules together costs a gas's entropy here, so a barrier from the separate reactants probably grows too fast with temperature, by roughly 15 kJ/mol in 100 K, and these rates give no reliable activation energy."}, "known_errors": "These calculations missed their check against measurements, in every method. On 31 measured rates of molecules in water, ωB97M-V's barriers are 13 kJ/mol (17%) off on average, which is over a hundredfold in rate. It orders 49 of 53 clearly different pairs of molecules' rates rightly, but its differences are about as far off as the measured ones are large. Against 19 etch rates of Si, Ge and their compounds, each taken as one site's barrier, it's 27 kJ/mol (30%) off, and orders only 16 of 21 clear pairs rightly, so it doesn't predict selectivities. Its 22 activation energies are 30 kJ/mol (51%) too low on average. No molecule tested an oxidation, fluoride's attack on Si, or any bond of Si or Ge but Si–O, and nothing tested HfO₂, ZrO₂, a low-k film or any III–V compound but AlN. For Si–N bonds, ωB97M-V's barriers are 38 kJ/mol (40%) too low on average against six etch rates of silicon nitride, and they wrongly make it faster than silica in dilute HF. In our own tests, three new searches in place of the one, with an earlier and less thorough way of following them up, moved 102 barriers by 4 kJ/mol (6%) on average, 13 of them by over 10, and by at most 26. Converging and vibrating the structures again in a triple-zeta basis on every atom moved 21 smaller cases' barriers by 1.2 kJ/mol (1.4%) on average, and by at most 4. The forces leave out the grid's response. Adding it, on a finer grid, moved 34 structures' free energies by 0.3 kJ/mol on average (0.4% of a typical barrier), and by at most 3.", "separate_reactants": {"about": "The zero of every level is the cluster alone at 1 mol/L, and the etchant together with its waters at 1 mol/L, each in the continuum.", "cluster": {"centre": "Si2", "centre's_charge": 1.96, "centre's_neighbours": [{"atoms": "Si2–N3", "group": "NH₂, which leaves", "length_ang": 1.676, "bond_order": 0.88, "charge": -1.07, "hydrogen_bonds_accepted": 0}, {"atoms": "Si2–N1", "group": "NH₂", "length_ang": 1.676, "bond_order": 0.88, "charge": -1.07, "hydrogen_bonds_accepted": 0, "angle_from_the_leaving_atom": 113}, {"atoms": "Si2–F4", "group": "F", "length_ang": 1.619, "bond_order": 0.61, "charge": -0.59, "hydrogen_bonds_accepted": 0, "angle_from_the_leaving_atom": 105}, {"atoms": "Si2–F5", "group": "F", "length_ang": 1.619, "bond_order": 0.61, "charge": -0.59, "hydrogen_bonds_accepted": 0, "angle_from_the_leaving_atom": 116}], "highest_filled_eV": -10.347, "lowest_empty_eV": 0.839}, "etchant_with_its_waters": {"molecules": "HF + 3 H₂O", "highest_filled_eV": -11.694}}, "mechanism": "associative: the centre takes a new group, and the bond breaks afterwards", "lowest_path_found": [{"point": "the reactants' complex", "molecules": "SiH₄N₂F₂ + HF + 3 H₂O", "free_energy_at_25_C_kJ_per_mol": {"ωB97M-V": 28.8, "PBE0-D3(BJ)": 21.4, "r²SCAN-D4": 23.2, "LC-ωPBE-D3(BJ)": 28.2, "CCSD(T)": 30.7, "ωB97M-V in C-PCM": 29.8}, "energy_without_thermal_terms_by_ωB97M-V_kJ_per_mol": -26.6, "centre": "Si2", "centre's_charge": 1.98, "centre's_neighbours": [{"atoms": "Si2–N5", "group": "NH₂, which leaves", "length_ang": 1.694, "bond_order": 0.83, "charge": -1.04, "hydrogen_bonds_accepted": 1}, {"atoms": "Si2–N1", "group": "NH₂", "length_ang": 1.69, "bond_order": 0.84, "charge": -1.04, "hydrogen_bonds_accepted": 1, "angle_from_the_leaving_atom": 111}, {"atoms": "Si2–F3", "group": "F", "length_ang": 1.61, "bond_order": 0.63, "charge": -0.58, "hydrogen_bonds_accepted": 0, "angle_from_the_leaving_atom": 105}, {"atoms": "Si2–F4", "group": "F", "length_ang": 1.61, "bond_order": 0.63, "charge": -0.58, "hydrogen_bonds_accepted": 0, "angle_from_the_leaving_atom": 115}]}, {"point": "saddle 1", "what": "Between the two ends of its descents, Si2–O7 forms and H16 moves from F6 to N1.", "unstable_mode_per_cm": "39i", "that_mode_mostly_changes": ["Si2–O7"], "free_energy_at_25_C_kJ_per_mol": {"ωB97M-V": 38.2, "PBE0-D3(BJ)": 34.3, "r²SCAN-D4": 33.3, "LC-ωPBE-D3(BJ)": 40.1, "CCSD(T)": 40.7, "ωB97M-V in C-PCM": 38.3}, "energy_without_thermal_terms_by_ωB97M-V_kJ_per_mol": -15.2, "centre": "Si2", "centre's_charge": 1.99, "centre's_neighbours": [{"atoms": "Si2–N5", "group": "NH₂, which leaves", "length_ang": 1.688, "bond_order": 0.84, "charge": -1.04, "hydrogen_bonds_accepted": 1}, {"atoms": "Si2–N1", "group": "NH₂", "length_ang": 1.727, "bond_order": 0.74, "charge": -0.98, "hydrogen_bonds_accepted": 1, "angle_from_the_leaving_atom": 114}, {"atoms": "Si2–F3", "group": "F", "length_ang": 1.604, "bond_order": 0.64, "charge": -0.58, "hydrogen_bonds_accepted": 0, "angle_from_the_leaving_atom": 107}, {"atoms": "Si2–F4", "group": "F", "length_ang": 1.608, "bond_order": 0.64, "charge": -0.58, "hydrogen_bonds_accepted": 0, "angle_from_the_leaving_atom": 114}, {"atoms": "Si2–O7", "group": "OH₂", "length_ang": 3.094, "bond_order": 0.03, "charge": -0.82, "hydrogen_bonds_accepted": 1, "angle_from_the_leaving_atom": 70}], "other_changing_bonds": [{"atoms": "N1–H16", "length_ang": 1.476, "bond_order": 0.28}, {"atoms": "F6–H16", "length_ang": 1.031, "bond_order": 0.54}]}, {"point": "intermediate 1", "what": "an adduct", "molecules": "SiH₇N₂OF₂⁺ + F⁻ + 2 H₂O", "free_energy_at_25_C_kJ_per_mol": {"ωB97M-V": 13.0, "PBE0-D3(BJ)": 10.3, "r²SCAN-D4": 2.1, "LC-ωPBE-D3(BJ)": 8.7, "CCSD(T)": 17.8, "ωB97M-V in C-PCM": 16.4}, "energy_without_thermal_terms_by_ωB97M-V_kJ_per_mol": -56.3, "centre": "Si2", "centre's_charge": 1.93, "centre's_neighbours": [{"atoms": "Si2–N5", "group": "NH₂, which leaves", "length_ang": 1.687, "bond_order": 0.89, "charge": -1.04, "hydrogen_bonds_accepted": 0}, {"atoms": "Si2–N1", "group": "NH₃", "length_ang": 1.873, "bond_order": 0.51, "charge": -0.79, "hydrogen_bonds_accepted": 0, "angle_from_the_leaving_atom": 124}, {"atoms": "Si2–F3", "group": "F", "length_ang": 1.631, "bond_order": 0.6, "charge": -0.6, "hydrogen_bonds_accepted": 0, "angle_from_the_leaving_atom": 128}, {"atoms": "Si2–F4", "group": "F", "length_ang": 1.682, "bond_order": 0.53, "charge": -0.64, "hydrogen_bonds_accepted": 0, "angle_from_the_leaving_atom": 93}, {"atoms": "Si2–O7", "group": "OH₂", "length_ang": 1.829, "bond_order": 0.46, "charge": -0.76, "hydrogen_bonds_accepted": 0, "angle_from_the_leaving_atom": 91}]}, {"point": "saddle 2", "what": "Between the two ends of its descents, H14 moves from O9 to F6 and H15 moves from O7 to O9.", "unstable_mode_per_cm": "476i", "that_mode_mostly_changes": ["O9–H15", "O7–H15"], "free_energy_at_25_C_kJ_per_mol": {"ωB97M-V": 22.4, "PBE0-D3(BJ)": 15.0, "r²SCAN-D4": 7.1, "LC-ωPBE-D3(BJ)": 15.1, "CCSD(T)": 30.5, "ωB97M-V in C-PCM": 33.0}, "energy_without_thermal_terms_by_ωB97M-V_kJ_per_mol": -44.6, "centre": "Si2", "centre's_charge": 1.93, "centre's_neighbours": [{"atoms": "Si2–N5", "group": "NH₂, which leaves", "length_ang": 1.702, "bond_order": 0.84, "charge": -1.03, "hydrogen_bonds_accepted": 1}, {"atoms": "Si2–N1", "group": "NH₃", "length_ang": 1.854, "bond_order": 0.54, "charge": -0.8, "hydrogen_bonds_accepted": 0, "angle_from_the_leaving_atom": 120}, {"atoms": "Si2–F3", "group": "F", "length_ang": 1.634, "bond_order": 0.61, "charge": -0.59, "hydrogen_bonds_accepted": 0, "angle_from_the_leaving_atom": 126}, {"atoms": "Si2–F4", "group": "F", "length_ang": 1.682, "bond_order": 0.53, "charge": -0.64, "hydrogen_bonds_accepted": 0, "angle_from_the_leaving_atom": 93}, {"atoms": "Si2–O7", "group": "OH₂", "length_ang": 1.826, "bond_order": 0.47, "charge": -0.78, "hydrogen_bonds_accepted": 0, "angle_from_the_leaving_atom": 92}], "other_changing_bonds": [{"atoms": "F6–H14", "length_ang": 1.436, "bond_order": 0.2}, {"atoms": "O7–H15", "length_ang": 1.167, "bond_order": 0.46}, {"atoms": "O9–H14", "length_ang": 1.036, "bond_order": 0.64}, {"atoms": "O9–H15", "length_ang": 1.253, "bond_order": 0.38}]}, {"point": "intermediate 2", "what": "an adduct", "molecules": "SiH₆N₂OF₂ + HF + 2 H₂O", "free_energy_at_25_C_kJ_per_mol": {"ωB97M-V": -23.8, "PBE0-D3(BJ)": -25.8, "r²SCAN-D4": -28.1, "LC-ωPBE-D3(BJ)": -27.5, "CCSD(T)": -22.6, "ωB97M-V in C-PCM": -23.8}, "energy_without_thermal_terms_by_ωB97M-V_kJ_per_mol": -88.6, "centre": "Si2", "centre's_charge": 1.92, "centre's_neighbours": [{"atoms": "Si2–N5", "group": "NH₂, which leaves", "length_ang": 1.731, "bond_order": 0.76, "charge": -1.02, "hydrogen_bonds_accepted": 1}, {"atoms": "Si2–N1", "group": "NH₃", "length_ang": 1.96, "bond_order": 0.43, "charge": -0.78, "hydrogen_bonds_accepted": 0, "angle_from_the_leaving_atom": 90}, {"atoms": "Si2–F3", "group": "F", "length_ang": 1.645, "bond_order": 0.58, "charge": -0.61, "hydrogen_bonds_accepted": 0, "angle_from_the_leaving_atom": 120}, {"atoms": "Si2–F4", "group": "F", "length_ang": 1.695, "bond_order": 0.52, "charge": -0.64, "hydrogen_bonds_accepted": 0, "angle_from_the_leaving_atom": 93}, {"atoms": "Si2–O7", "group": "OH", "length_ang": 1.667, "bond_order": 0.72, "charge": -0.93, "hydrogen_bonds_accepted": 0, "angle_from_the_leaving_atom": 123}]}, {"point": "saddle 3", "what": "Between the two ends of its descents, H17 moves from F6 to O8 and H20 moves from O8 to N5.", "unstable_mode_per_cm": "734i", "that_mode_mostly_changes": ["N5–H20", "O8–H20"], "free_energy_at_25_C_kJ_per_mol": {"ωB97M-V": -11.8, "PBE0-D3(BJ)": -20.9, "r²SCAN-D4": -29.8, "LC-ωPBE-D3(BJ)": -21.1, "CCSD(T)": -5.1, "ωB97M-V in C-PCM": -0.8}, "energy_without_thermal_terms_by_ωB97M-V_kJ_per_mol": -73.4, "centre": "Si2", "centre's_charge": 1.94, "centre's_neighbours": [{"atoms": "Si2–N5", "group": "NH₂, which leaves", "length_ang": 1.777, "bond_order": 0.66, "charge": -0.94, "hydrogen_bonds_accepted": 1}, {"atoms": "Si2–N1", "group": "NH₃", "length_ang": 1.945, "bond_order": 0.45, "charge": -0.79, "hydrogen_bonds_accepted": 0, "angle_from_the_leaving_atom": 89}, {"atoms": "Si2–F3", "group": "F", "length_ang": 1.639, "bond_order": 0.59, "charge": -0.6, "hydrogen_bonds_accepted": 0, "angle_from_the_leaving_atom": 115}, {"atoms": "Si2–F4", "group": "F", "length_ang": 1.686, "bond_order": 0.53, "charge": -0.64, "hydrogen_bonds_accepted": 0, "angle_from_the_leaving_atom": 92}, {"atoms": "Si2–O7", "group": "OH", "length_ang": 1.655, "bond_order": 0.75, "charge": -0.91, "hydrogen_bonds_accepted": 0, "angle_from_the_leaving_atom": 124}], "other_changing_bonds": [{"atoms": "N5–H20", "length_ang": 1.375, "bond_order": 0.36}, {"atoms": "F6–H17", "length_ang": 1.32, "bond_order": 0.27}, {"atoms": "O8–H17", "length_ang": 1.08, "bond_order": 0.57}, {"atoms": "O8–H20", "length_ang": 1.157, "bond_order": 0.48}], "other_imaginary_modes_counted_as_real_per_cm": ["24i"]}, {"point": "intermediate 3", "what": "an adduct", "molecules": "SiH₇N₂OF₂⁺ + F⁻ + 2 H₂O", "free_energy_at_25_C_kJ_per_mol": {"ωB97M-V": -52.5, "PBE0-D3(BJ)": -53.9, "r²SCAN-D4": -63.4, "LC-ωPBE-D3(BJ)": -56.3, "CCSD(T)": -50.1, "ωB97M-V in C-PCM": -47.9}, "energy_without_thermal_terms_by_ωB97M-V_kJ_per_mol": -129.0, "centre": "Si2", "centre's_charge": 1.96, "centre's_neighbours": [{"atoms": "Si2–N5", "group": "NH₃, which leaves", "length_ang": 1.926, "bond_order": 0.47, "charge": -0.77, "hydrogen_bonds_accepted": 0}, {"atoms": "Si2–N1", "group": "NH₃", "length_ang": 1.902, "bond_order": 0.5, "charge": -0.78, "hydrogen_bonds_accepted": 0, "angle_from_the_leaving_atom": 174}, {"atoms": "Si2–F3", "group": "F", "length_ang": 1.633, "bond_order": 0.59, "charge": -0.6, "hydrogen_bonds_accepted": 0, "angle_from_the_leaving_atom": 88}, {"atoms": "Si2–F4", "group": "F", "length_ang": 1.633, "bond_order": 0.59, "charge": -0.6, "hydrogen_bonds_accepted": 0, "angle_from_the_leaving_atom": 88}, {"atoms": "Si2–O7", "group": "OH", "length_ang": 1.617, "bond_order": 0.82, "charge": -0.95, "hydrogen_bonds_accepted": 0, "angle_from_the_leaving_atom": 90}]}, {"point": "saddle 4", "what": "Between the two ends of its descents, Si2–F6 forms.", "unstable_mode_per_cm": "148i", "that_mode_mostly_changes": ["Si2–F6"], "free_energy_at_25_C_kJ_per_mol": {"ωB97M-V": -22.7, "PBE0-D3(BJ)": -20.3, "r²SCAN-D4": -31.9, "LC-ωPBE-D3(BJ)": -23.0, "CCSD(T)": -18.0, "ωB97M-V in C-PCM": -18.2}, "energy_without_thermal_terms_by_ωB97M-V_kJ_per_mol": -100.2, "centre": "Si2", "centre's_charge": 1.96, "centre's_neighbours": [{"atoms": "Si2–N5", "group": "NH₃, which leaves", "length_ang": 1.912, "bond_order": 0.49, "charge": -0.77, "hydrogen_bonds_accepted": 0}, {"atoms": "Si2–N1", "group": "NH₃", "length_ang": 1.912, "bond_order": 0.49, "charge": -0.77, "hydrogen_bonds_accepted": 0, "angle_from_the_leaving_atom": 173}, {"atoms": "Si2–F3", "group": "F", "length_ang": 1.628, "bond_order": 0.59, "charge": -0.6, "hydrogen_bonds_accepted": 0, "angle_from_the_leaving_atom": 92}, {"atoms": "Si2–F4", "group": "F", "length_ang": 1.643, "bond_order": 0.58, "charge": -0.6, "hydrogen_bonds_accepted": 0, "angle_from_the_leaving_atom": 86}, {"atoms": "Si2–F6", "group": "F", "length_ang": 2.64, "bond_order": 0.1, "charge": -0.7, "hydrogen_bonds_accepted": 2, "angle_from_the_leaving_atom": 88}, {"atoms": "Si2–O7", "group": "OH", "length_ang": 1.658, "bond_order": 0.71, "charge": -0.95, "hydrogen_bonds_accepted": 0, "angle_from_the_leaving_atom": 92}]}, {"point": "intermediate 4", "what": "an adduct", "molecules": "SiH₇N₂OF₃ + 2 H₂O", "free_energy_at_25_C_kJ_per_mol": {"ωB97M-V": -110.5, "PBE0-D3(BJ)": -103.3, "r²SCAN-D4": -114.7, "LC-ωPBE-D3(BJ)": -110.9, "CCSD(T)": -109.8, "ωB97M-V in C-PCM": -108.9}, "energy_without_thermal_terms_by_ωB97M-V_kJ_per_mol": -186.3, "centre": "Si2", "centre's_charge": 1.93, "centre's_neighbours": [{"atoms": "Si2–N5", "group": "NH₃, which leaves", "length_ang": 1.942, "bond_order": 0.45, "charge": -0.76, "hydrogen_bonds_accepted": 0}, {"atoms": "Si2–N1", "group": "NH₃", "length_ang": 1.924, "bond_order": 0.47, "charge": -0.76, "hydrogen_bonds_accepted": 0, "angle_from_the_leaving_atom": 176}, {"atoms": "Si2–F3", "group": "F", "length_ang": 1.69, "bond_order": 0.5, "charge": -0.65, "hydrogen_bonds_accepted": 0, "angle_from_the_leaving_atom": 89}, {"atoms": "Si2–F4", "group": "F", "length_ang": 1.705, "bond_order": 0.51, "charge": -0.65, "hydrogen_bonds_accepted": 0, "angle_from_the_leaving_atom": 87}, {"atoms": "Si2–F6", "group": "F", "length_ang": 1.703, "bond_order": 0.5, "charge": -0.66, "hydrogen_bonds_accepted": 0, "angle_from_the_leaving_atom": 90}, {"atoms": "Si2–O7", "group": "OH", "length_ang": 1.738, "bond_order": 0.57, "charge": -0.91, "hydrogen_bonds_accepted": 1, "angle_from_the_leaving_atom": 92}]}, {"point": "saddle 5", "what": "Between the two ends of its descents, Si2–N5 breaks.", "unstable_mode_per_cm": "127i", "that_mode_mostly_changes": ["Si2–N5"], "free_energy_at_25_C_kJ_per_mol": {"ωB97M-V": -58.1, "PBE0-D3(BJ)": -50.0, "r²SCAN-D4": -60.6, "LC-ωPBE-D3(BJ)": -52.7, "CCSD(T)": -57.2, "ωB97M-V in C-PCM": -59.1}, "energy_without_thermal_terms_by_ωB97M-V_kJ_per_mol": -122.9, "centre": "Si2", "centre's_charge": 2.0, "centre's_neighbours": [{"atoms": "Si2–N5", "group": "NH₃, which leaves", "length_ang": 3.015, "bond_order": 0.06, "charge": -0.86, "hydrogen_bonds_accepted": 1}, {"atoms": "Si2–N1", "group": "NH₃", "length_ang": 1.872, "bond_order": 0.51, "charge": -0.79, "hydrogen_bonds_accepted": 0, "angle_from_the_leaving_atom": 70}, {"atoms": "Si2–F3", "group": "F", "length_ang": 1.678, "bond_order": 0.54, "charge": -0.64, "hydrogen_bonds_accepted": 0, "angle_from_the_leaving_atom": 83}, {"atoms": "Si2–F4", "group": "F", "length_ang": 1.669, "bond_order": 0.54, "charge": -0.63, "hydrogen_bonds_accepted": 0, "angle_from_the_leaving_atom": 83}, {"atoms": "Si2–F6", "group": "F", "length_ang": 1.648, "bond_order": 0.6, "charge": -0.6, "hydrogen_bonds_accepted": 0, "angle_from_the_leaving_atom": 72}, {"atoms": "Si2–O9", "group": "OH", "length_ang": 1.661, "bond_order": 0.69, "charge": -0.89, "hydrogen_bonds_accepted": 1, "angle_from_the_leaving_atom": 177}]}, {"point": "the products' complex", "molecules": "SiH₃NOF₃⁻ + NH₄⁺ + 2 H₂O", "free_energy_at_25_C_kJ_per_mol": {"ωB97M-V": -76.4, "PBE0-D3(BJ)": -73.3, "r²SCAN-D4": -82.1, "LC-ωPBE-D3(BJ)": -73.9, "CCSD(T)": -74.7, "ωB97M-V in C-PCM": -76.0}, "energy_without_thermal_terms_by_ωB97M-V_kJ_per_mol": -147.7, "centre": "Si2", "centre's_charge": 1.96, "centre's_neighbours": [{"atoms": "Si2–N5", "group": "NH₄, which leaves", "length_ang": 3.862, "bond_order": 0, "charge": -0.61, "hydrogen_bonds_accepted": 0}, {"atoms": "Si2–N1", "group": "NH₂", "length_ang": 1.734, "bond_order": 0.75, "charge": -1.02, "hydrogen_bonds_accepted": 1}, {"atoms": "Si2–F3", "group": "F", "length_ang": 1.647, "bond_order": 0.58, "charge": -0.61, "hydrogen_bonds_accepted": 0}, {"atoms": "Si2–F4", "group": "F", "length_ang": 1.716, "bond_order": 0.49, "charge": -0.66, "hydrogen_bonds_accepted": 0}, {"atoms": "Si2–F6", "group": "F", "length_ang": 1.722, "bond_order": 0.47, "charge": -0.65, "hydrogen_bonds_accepted": 1}, {"atoms": "Si2–O7", "group": "OH", "length_ang": 1.683, "bond_order": 0.68, "charge": -0.88, "hydrogen_bonds_accepted": 1}]}], "barrier": {"at_25_C_kJ_per_mol": {"ωB97M-V": 52.5, "PBE0-D3(BJ)": 53.3, "r²SCAN-D4": 54.1, "LC-ωPBE-D3(BJ)": 58.3, "CCSD(T)": 52.6, "ωB97M-V in C-PCM": 49.8}, "range_over_the_methods_kJ_per_mol": 8.5, "that_range_as_percent_of_ωB97M-V's_barrier": 16, "by_ωB97M-V_it_runs": "from intermediate 4 to saddle 5", "its_parts_by_ωB97M-V_kJ_per_mol": {"energy_in_a_vacuum": 43.9, "the_continuum": 19.5, "zero_point_energy": -9.1, "thermal_enthalpy": 1.9, "minus_T_times_entropy": -3.7}, "the_same_rise_by_the_structures'_B3LYP-D4_kJ_per_mol": 52.3}, "rates": [{"celsius": 25, "barrier_by_ωB97M-V_kJ_per_mol": 52.5, "log10_of_the_rate_per_second_with_1_mol_per_L_of_etchant": {"ωB97M-V": 3.6, "PBE0-D3(BJ)": 3.5, "r²SCAN-D4": 3.3, "LC-ωPBE-D3(BJ)": 2.6, "CCSD(T)": 3.6, "ωB97M-V in C-PCM": 4.1}}, {"celsius": 80, "barrier_by_ωB97M-V_kJ_per_mol": 52.0, "log10_of_the_rate_per_second_with_1_mol_per_L_of_etchant": {"ωB97M-V": 5.2, "PBE0-D3(BJ)": 5.1, "r²SCAN-D4": 4.9, "LC-ωPBE-D3(BJ)": 4.3, "CCSD(T)": 5.2, "ωB97M-V in C-PCM": 5.6}}], "other_minima": [{"point": "intermediate 5", "what": "an adduct", "molecules": "SiH₈N₂O₂F₂ + HF + H₂O", "free_energy_at_25_C_kJ_per_mol": {"ωB97M-V": -69.5, "PBE0-D3(BJ)": -65.7, "r²SCAN-D4": -75.8, "LC-ωPBE-D3(BJ)": -74.4, "CCSD(T)": -65.2, "ωB97M-V in C-PCM": -64.6}, "energy_without_thermal_terms_by_ωB97M-V_kJ_per_mol": -144.2, "centre": "Si2", "centre's_charge": 1.89, "centre's_neighbours": [{"atoms": "Si2–N5", "group": "NH₃, which leaves", "length_ang": 1.968, "bond_order": 0.44, "charge": -0.76, "hydrogen_bonds_accepted": 0}, {"atoms": "Si2–N1", "group": "NH₃", "length_ang": 1.956, "bond_order": 0.44, "charge": -0.77, "hydrogen_bonds_accepted": 0, "angle_from_the_leaving_atom": 86}, {"atoms": "Si2–F3", "group": "F", "length_ang": 1.703, "bond_order": 0.51, "charge": -0.65, "hydrogen_bonds_accepted": 0, "angle_from_the_leaving_atom": 86}, {"atoms": "Si2–F4", "group": "F", "length_ang": 1.692, "bond_order": 0.52, "charge": -0.64, "hydrogen_bonds_accepted": 0, "angle_from_the_leaving_atom": 88}, {"atoms": "Si2–O7", "group": "OH", "length_ang": 1.766, "bond_order": 0.55, "charge": -0.82, "hydrogen_bonds_accepted": 1, "angle_from_the_leaving_atom": 176}, {"atoms": "Si2–O8", "group": "OH", "length_ang": 1.725, "bond_order": 0.59, "charge": -0.91, "hydrogen_bonds_accepted": 1, "angle_from_the_leaving_atom": 90}], "imaginary_modes_counted_as_real_per_cm": ["43i"]}], "net_reaction": {"about": "That bond's reaction with the neutral reagent, between separate molecules in the continuum with no explicit water, each at 1 mol/L but for water, which is pure. Against eight measured equilibria, ωB97M-V's net reactions are 28 kJ/mol (109%) too favourable for the four in which HF replaces a borate's OH, and 6 (47%) off on average for the rest. Against the NBS tables (Wagman et al., J. Phys. Chem. Ref. Data 11, Suppl. 2, 1982), ωB97M-V in SMD hydrates a lone HF 14 kJ/mol (43%) too weakly, and a water 4 kJ/mol (16%) too strongly, which by itself makes the side with HF too high.", "smiles": "F + N[Si](N)(F)F >> N + N[Si](F)(F)F", "free_energy_at_25_C_kJ_per_mol": {"ωB97M-V": -63.4, "PBE0-D3(BJ)": -60.2, "r²SCAN-D4": -68.9, "LC-ωPBE-D3(BJ)": -58.2, "CCSD(T)": -66.0, "ωB97M-V in C-PCM": -66.0}, "energy_without_thermal_terms_by_ωB97M-V_kJ_per_mol": -60.9}, "other_saddles_or_held_points": {"about": "These are the structures' own B3LYP-D4 energies, with no thermal terms, above the reactants' complex. None is on the paths above.", "list": [{"between": ["intermediate 5", "an adduct"], "is_a_saddle": true, "energy_kJ_per_mol": -78.0, "changing_bonds_ang": ["F–H 1.35", "O–H 1.13", "O–H 1.29", "O–H 1.06"]}, {"between": ["intermediate 3", "an adduct"], "is_a_saddle": true, "energy_kJ_per_mol": -60.2, "changing_bonds_ang": ["Si–O 2.87"]}, {"between": ["intermediate 4", "an adduct"], "is_a_saddle": true, "energy_kJ_per_mol": -43.3, "changing_bonds_ang": ["N–H 1.28", "O–H 1.05", "O–H 1.24", "O–H 1.53", "O–H 1.03", "O–H 1.47"]}, {"between": ["intermediate 4", "an adduct"], "is_a_saddle": true, "energy_kJ_per_mol": -42.8, "changing_bonds_ang": ["N–H 1.28", "O–H 1.05", "O–H 1.24", "O–H 1.53", "O–H 1.47", "O–H 1.03"]}, {"between": ["an adduct", "an adduct"], "is_a_saddle": true, "energy_kJ_per_mol": -32.4, "changing_bonds_ang": ["Si–O 2.93"]}, {"between": ["intermediate 2", "an adduct"], "is_a_saddle": true, "energy_kJ_per_mol": 17.6, "changing_bonds_ang": ["N–H 1.47", "F–H 1.54", "F–H 1.25", "O–H 1.12", "O–H 1.10"]}, {"between": ["the reactants' complex", "an adduct"], "is_a_saddle": true, "energy_kJ_per_mol": 18.0, "changing_bonds_ang": ["Si–F 2.29", "F–H 1.15", "O–H 1.20", "O–H 1.02", "O–H 1.57"]}, {"between": ["the reactants' complex", "an adduct"], "is_a_saddle": true, "energy_kJ_per_mol": 18.5, "changing_bonds_ang": ["Si–F 2.30", "F–H 1.15", "O–H 1.20", "O–H 1.02", "O–H 1.56"]}]}, "starts_in_the_search": 8397, "series": ["Si–NH₂, with NH₂ or F on the centre, in which what changes is the number of F groups on the centre", "Si(NH₂)F₂–NH₂ with each etchant"], "structures_ang": {"the separate cluster": ["N -0.305 1.203 0.773", "Si 0.489 -0.055 0.002", "N -0.561 -1.105 -0.774", "F 1.579 0.360 -1.120", "F 1.455 -0.704 1.128", "H -1.067 1.712 0.331", "H 0.102 1.713 1.554", "H -1.418 -1.436 -0.336", "H -0.275 -1.687 -1.558"], "the reactants' complex": ["N 1.453 0.136 -1.037", "Si 0.418 -0.864 -1.925", "F 0.966 -2.350 -2.215", "F 0.328 -0.214 -3.395", "N -1.065 -1.075 -1.133", "F 1.883 -1.112 1.732", "O -0.526 -1.257 1.703", "O -0.046 2.365 0.077", "O -1.332 1.262 2.226", "H 1.751 -0.188 -0.111", "H 2.235 0.574 -1.525", "H -1.658 -1.857 -1.415", "H -1.640 -0.246 -0.972", "H -0.878 1.717 1.472", "H -0.754 -1.318 0.742", "H 0.860 -1.186 1.743", "H 0.455 1.635 -0.361", "H -0.853 -0.353 1.969", "H -0.940 1.643 3.027", "H -0.658 2.689 -0.601"], "saddle 1": ["N 0.064 -0.157 -1.762", "Si 0.482 -1.615 -0.937", "F -0.435 -2.772 -1.563", "F 1.978 -2.046 -1.338", "N 0.186 -1.580 0.725", "F -2.323 0.567 -1.507", "O 1.942 0.791 0.350", "O -1.940 0.351 1.285", "O -0.017 2.303 1.566", "H 0.235 -0.194 -2.773", "H 0.611 0.628 -1.386", "H 0.858 -1.078 1.306", "H -0.087 -2.458 1.171", "H 0.113 2.478 2.511", "H 2.696 1.345 0.102", "H -1.346 0.258 -1.624", "H -1.292 -0.378 1.146", "H 1.316 1.396 0.817", "H -0.756 1.646 1.524", "H -2.284 0.516 0.387"], "intermediate 1": ["N 1.241 0.992 0.600", "Si -0.338 0.772 1.585", "F -1.163 2.176 1.486", "F 0.495 1.295 2.950", "N -0.815 -0.672 2.314", "F -0.194 1.563 -1.766", "O -1.144 0.273 0.021", "O 0.773 -0.625 -2.875", "O -0.587 -2.062 -1.003", "H 1.046 1.364 -0.350", "H 1.724 0.094 0.463", "H 0.035 -2.582 -0.470", "H -1.416 -1.365 1.880", "H 1.912 1.616 1.064", "H -0.575 -0.893 3.275", "H -0.844 0.871 -0.809", "H 0.421 0.248 -2.555", "H 0.456 -0.714 -3.786", "H -0.045 -1.672 -1.738", "H -0.982 -0.679 -0.286"], "saddle 2": ["N -0.083 1.613 -0.585", "Si 1.400 0.528 -0.338", "F 2.707 1.333 0.223", "F 1.853 0.829 -1.930", "N 1.287 -1.153 -0.583", "F -2.422 0.380 -0.039", "O 0.829 0.393 1.391", "O -1.525 -1.618 -1.579", "O -1.337 -0.497 1.988", "H -0.141 1.971 -1.544", "H -0.056 2.433 0.036", "H 1.721 -1.577 -1.399", "H 1.227 -1.799 0.201", "H -1.890 -0.174 1.174", "H -0.188 -0.081 1.711", "H -1.007 1.134 -0.381", "H -0.586 -1.544 -1.312", "H 1.506 0.199 2.060", "H -1.338 -1.468 1.957", "H -1.956 -0.903 -1.052"], "intermediate 2": ["N -0.179 -0.289 1.797", "Si 0.423 -1.593 0.463", "F 0.469 -2.693 1.685", "F 1.000 -2.737 -0.647", "N -1.039 -1.348 -0.430", "F 1.420 1.021 -3.122", "O 1.766 -0.618 0.302", "O -0.628 1.062 -1.819", "O -0.339 2.442 0.548", "H -0.291 0.659 1.402", "H -1.069 -0.542 2.238", "H -1.884 -1.037 0.048", "H -1.279 -2.050 -1.129", "H -0.523 1.660 -1.040", "H 2.411 -0.935 -0.347", "H 0.504 -0.206 2.556", "H 0.572 1.036 -2.566", "H 0.484 2.944 0.664", "H -1.044 3.058 0.803", "H -0.776 0.166 -1.404"], "saddle 3": ["N 1.040 -0.241 0.995", "Si 0.855 -1.328 -0.607", "F -0.052 -2.337 0.314", "F 0.642 -2.325 -1.950", "N -0.048 -0.005 -1.376", "F -1.506 0.702 1.885", "O 2.505 -1.460 -0.611", "O -2.328 0.239 -0.314", "O -0.387 3.042 1.243", "H 1.600 0.605 0.844", "H 0.131 0.067 1.391", "H -0.150 -0.115 -2.388", "H 0.324 0.935 -1.206", "H -2.816 -0.601 -0.336", "H 2.873 -1.990 -1.334", "H 1.520 -0.768 1.732", "H -2.039 0.431 0.709", "H -0.032 2.872 0.358", "H -0.816 2.191 1.502", "H -1.316 0.087 -0.851"], "intermediate 3": ["N -0.606 1.068 -0.583", "Si -1.061 -0.449 0.468", "F -2.085 -0.922 -0.714", "F -1.690 0.557 1.589", "N -1.721 -1.918 1.526", "F 2.470 0.002 -0.441", "O 0.440 -1.039 0.587", "O 1.251 0.278 -2.736", "O 1.818 2.319 0.578", "H 0.075 1.683 -0.100", "H -1.424 1.642 -0.813", "H -1.530 -2.824 1.084", "H -2.734 -1.875 1.684", "H 1.810 0.126 -1.927", "H 1.259 -0.608 0.163", "H 1.877 2.250 1.542", "H 2.177 1.457 0.234", "H 1.108 -0.602 -3.115", "H -1.279 -1.949 2.451", "H -0.155 0.804 -1.478"], "saddle 4": ["N -2.046 0.746 0.218", "Si -0.616 -0.338 0.877", "F -1.520 -0.868 2.123", "F 0.100 1.065 1.342", "N 0.943 -1.219 1.549", "F 0.785 0.342 -1.254", "O -0.797 -1.442 -0.347", "O 3.055 -0.393 -0.309", "O -0.814 2.205 -2.004", "H -1.759 1.301 -0.613", "H -2.383 1.419 0.915", "H 0.819 -2.236 1.577", "H 1.776 -1.034 0.955", "H -2.851 0.178 -0.066", "H 1.187 -0.918 2.498", "H -0.261 -1.138 -1.109", "H 3.414 -1.102 -0.863", "H 2.237 -0.074 -0.786", "H -0.119 1.512 -1.817", "H -1.151 1.996 -2.888"], "intermediate 4": ["N 1.078 0.388 -1.226", "Si -0.540 -0.573 -0.821", "F -1.223 0.816 -0.142", "F -1.147 -0.129 -2.351", "N -2.219 -1.505 -0.531", "F 0.123 -1.983 -1.509", "O 0.048 -1.024 0.751", "O 1.633 2.586 0.700", "O 0.772 0.790 2.581", "H 1.079 0.747 -2.184", "H 1.904 -0.212 -1.138", "H -3.025 -0.946 -0.826", "H -2.360 -1.735 0.457", "H 1.230 1.197 -0.598", "H -2.263 -2.387 -1.051", "H 0.584 -1.829 0.747", "H 1.336 2.009 1.448", "H 0.980 3.300 0.661", "H 1.495 0.409 3.103", "H 0.515 0.079 1.930"], "saddle 5": ["N -0.452 -0.971 -0.332", "Si 0.690 -0.159 0.909", "F 1.191 -1.709 1.313", "F -0.179 1.239 0.629", "N -1.853 -1.016 2.285", "F 0.812 0.260 2.499", "O -0.829 0.730 -2.655", "O 1.740 1.669 -2.316", "O 2.045 0.329 0.082", "H -0.097 -1.866 -0.682", "H -0.677 -0.363 -1.146", "H -2.768 -1.445 2.128", "H -1.385 -1.591 2.989", "H 1.913 1.246 -1.443", "H -1.462 1.444 -2.490", "H 2.782 -0.299 0.057", "H 0.061 1.156 -2.586", "H -2.032 -0.111 2.727", "H 1.820 2.621 -2.156", "H -1.321 -1.167 0.187"], "the products' complex": ["N 1.529 -0.333 1.392", "Si 1.182 1.233 0.734", "F 2.376 2.324 0.418", "F 1.007 1.887 2.310", "N -0.604 -1.323 -1.545", "F 1.353 0.613 -0.864", "O -0.371 1.738 0.327", "O -2.107 1.067 -1.661", "O -0.870 -1.820 1.228", "H 1.830 -0.382 2.363", "H -1.954 1.625 -2.438", "H 0.334 -0.895 -1.559", "H -0.672 -2.081 -2.230", "H 2.068 -0.982 0.820", "H -1.474 1.397 -0.975", "H -0.780 -1.675 -0.576", "H -0.701 -2.709 1.575", "H -1.287 -0.561 -1.755", "H -0.830 2.190 1.049", "H -0.026 -1.313 1.387"], "intermediate 5": ["N -1.318 -0.321 -0.375", "Si 0.626 -0.516 -0.461", "F 0.378 -2.096 -1.047", "F 2.297 -0.652 -0.693", "N 0.467 0.067 -2.334", "F -0.354 -0.305 3.182", "O 0.679 -1.139 1.191", "O 0.721 1.127 0.056", "O -0.941 2.189 1.973", "H -1.658 -0.470 0.580", "H -1.646 0.610 -0.652", "H -0.123 -0.545 -2.908", "H 0.099 1.019 -2.424", "H 1.623 1.403 0.269", "H -0.351 1.887 1.242", "H 0.724 -2.105 1.238", "H 1.391 0.072 -2.776", "H 0.093 -0.658 2.314", "H -0.901 1.435 2.589", "H -1.807 -1.001 -0.965"]}, "run_times": ["search by a learned potential (OrbMol-v2) plus a model of solvation, 2 runs (11 to 20 atoms): 238 to 1,326 s each on 16 vCPUs (AMD EPYC).", "convergence of saddles, with the descents to their ends, by B3LYP-D4 in C-PCM water, in PySCF, 14 runs (20 atoms): 110 to 352 s each on 8 vCPUs (AMD EPYC).", "relaxation of the lowest candidates by B3LYP-D4 in C-PCM water, in PySCF, 7 runs (20 atoms): 164 to 263 s each on 8 vCPUs (AMD EPYC, Intel Xeon).", "vibrations by B3LYP-D4 in C-PCM water, in PySCF, 12 runs (20 atoms): 245 to 469 s each on 16 vCPUs (AMD EPYC, Intel Xeon).", "def2-TZVPD single points in PySCF, in four functionals in SMD water, and in ωB97M-V also in C-PCM and a vacuum, 21 runs (2 to 20 atoms): 11 to 495 s each on 4 vCPUs (AMD EPYC).", "search by a learned potential (OrbMol-v2) plus a model of solvation, 4 runs (2 to 9 atoms): 11 to 204 s each on 4 vCPUs (AMD EPYC).", "relaxation of the lowest candidates by B3LYP-D4 in C-PCM water, in PySCF, 5 runs (2 to 11 atoms): 12 to 117 s each on 4 vCPUs (AMD EPYC, Intel Xeon).", "vibrations by B3LYP-D4 in C-PCM water, in PySCF, 5 runs (2 to 11 atoms): 7 to 113 s each on 4 vCPUs (AMD EPYC)."]}